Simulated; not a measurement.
{"formula": "AgCu2SbTe4", "space_group": "I-42m", "property": "surface energy and work function", "of": {"face": "(1 0 1)", "termination": "half a plane of Ag, with Te at 0.58 Å beneath it as cut"}, "method": {"name": "r²SCAN+rVV10 on a slab", "program": "dft", "known_error": "In our r²SCAN tests, work functions were 0.2 eV too low on average and up to 0.7 (37 faces of 16 crystals), and five elements' mean surface energies within 21% of measurement; compounds' are untested."}, "notes": ["The surface stress is rough: in our test on one face of a metal, it went from 0.8 to 1.9 N/m with the mesh and the thickness.", "The cut leaves half of one plane on each side, and a face that ends in a whole plane can have very different values.", "The cut breaks 4.7 Ag–Te (2.76 Å) and 4.7 Cu–Te (2.55 Å) bonds per nm², for the two new faces together.", "The slab is bare and stoichiometric. A learned potential (PET-OMat) chose its cut and starting positions, from which r²SCAN+rVV10 relaxed it. A reconstruction may have been missed, and no other thickness was tried.", "The values leave out spin–orbit coupling.", "The remaining notes are on the crystal's structure and ground state.", "r²SCAN+rVV10 puts Cu's and Ag's filled d levels too high, so such a compound's gap is typically 0.6 to 1.1 eV too narrow, and can close."], "caution": "Some of these results are doubtful; see the notes after them.", "values": {"surface_energy_J_per_m2": 0.46, "work_function_eV": 4.72, "tensile_surface_stress_averaged_over_directions_N_per_m": -0.3, "outer_atoms_move_out_from_slab_middle_A": {"Ag": -1.61}}, "structure": {"cell": {"a": 6.182, "c": 12.149}, "sites": [["Ag", "2a", 0, 0, 0], ["Cu", "4d", 0, 0.5, 0.25], ["Sb", "2b", 0, 0, 0.5], ["Te", "8i", 0.2465, 0.2465, 0.1418]], "relaxed_in": "r²SCAN+rVV10", "starting_structure": "a calculated one from the Alexandria database", "slab": {"atoms": 48, "thickness_A": 16.5, "surface_cell": {"a": 6.18, "b": 13.63, "gamma": 90.0}}}, "ground_state": {"method": "r²SCAN+rVV10", "program": "dft", "energy_above_hull_meV_per_atom": 43, "magnetic_order": "none"}, "notes_on_the_results": {"notes": ["Relaxing forms new Ag–Cu bonds of 2.78 Å.", "It moves Ag atoms by up to 1.7 Å, so the values are of a face that has rearranged, and may no longer end as it was cut.", "The slab has a gap of 0.11 eV, at whose middle the Fermi level is taken.", "Another cut of this face gives 0.49 J/m², as the mean of its two sides.", "Another cut of this face gives 0.45 J/m², as the mean of its two sides."]}, "run_times": {"this_property": ["The learned potential PET-OMat, first guess at the structure, which DFT may not use (8 atoms): 18 s on 4 vCPUs (Intel Xeon).", "The learned potential PET-OMat, screening and relaxations of candidate slabs, 3 runs (at most 112 atoms): from 51 s (1 face) to 4.3 min (13 faces) on 16 vCPUs, summing to 7.1 min.", "r²SCAN+rVV10 relaxation in a fixed cell (24 atoms, 25 k-points, cell with vacuum, 5 steps): 6 s on one H100 GPU.", "r²SCAN+rVV10 single point (24 atoms, 56 k-points, cell with vacuum): 60 s on 16 vCPUs (AMD EPYC).", "r²SCAN+rVV10 single point, 2 runs: 7.2 min (8 atoms, 1,064 k-points) and 17 min (16 atoms, 432 k-points) on 4 vCPUs.", "r²SCAN+rVV10 relaxation in a fixed cell, 5 runs (cell with vacuum): from 31 s (24 atoms, 36 k-points, 5 steps) to 7.4 min (48 atoms, 18 k-points, 9 steps) on 16 vCPUs, summing to 12 min.", "r²SCAN+rVV10 single point, 7 runs: from 35 s (24 atoms, 81 k-points, cell with vacuum) to 4.1 min (48 atoms, 36 k-points, cell with vacuum) on 16 vCPUs, summing to 12 min.", "r²SCAN+rVV10 single point with band energies (48 atoms, 36 k-points, bands at 14 k-points, cell with vacuum): 1.9 min on 16 vCPUs (AMD EPYC).", "Together these used 11 vCPU-hours and 6 s of an H100.", "These runs were for 6 cuts of its faces together."]}}